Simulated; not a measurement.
{"formula": "BaLu2O4", "space_group": "Cmcm", "property": "effective masses", "method": {"name": "r²SCAN without spin–orbit coupling or phonons, as the bare bands' conductivity masses, averaged over each edge's carriers at 300 K", "program": "The DFT code and BoltzTraP2 26.3.1", "known_error": "We have no test on bands as narrow as its holes', whose masses depend strongly on the functional, and whose real carriers often hop as small polarons, while in our tests the electrons' masses of 12 semiconductors were 8% off HSE06's."}, "notes": ["A carrier's mass is the harmonic mean over directions.", "The distance to the next band is the least at one k-point, among the states within 0.1 eV of the edge.", "r²SCAN puts lutetium's filled 4f level too high, so it may form the valence top here or mix into it, where a real crystal's doesn't.", "Coordinates of k are in the reciprocal axes of the conventional cell.", "The remaining notes are on the crystal's structure and ground state.", "The gap in r²SCAN is typically 20 to 30% too narrow, by our tests."], "caution": "Some of these results are doubtful; see the notes after them.", "values": {"electron_mass_mₑ": 0.55, "electron_masses_by_direction_mₑ": {"along a": 0.34, "along b": 0.65, "along c": 1.1}, "electron_density_of_states_mass_mₑ": 0.61, "effective_density_of_conduction_states_at_300_K_per_cm3": 1.2e+19, "conduction_bottom_at": "zone-boundary point k = (0, 1, 0)", "distance_to_the_next_conduction_band_eV": 0.4, "hole_mass_mₑ": 4.3, "hole_masses_by_direction_mₑ": {"along c": 2.3, "along a": 4.8, "along b": 19}, "hole_density_of_states_mass_mₑ": 7.4, "effective_density_of_valence_states_at_300_K_per_cm3": 5.1e+20, "valence_top_at": "Γ", "distance_to_the_next_valence_band_eV": 0.0}, "structure": {"cell": {"a": 3.36, "b": 11.074, "c": 11.287}, "sites": [["Ba", "4c", 0, 0.1125, 0.25], ["Lu", "8f", 0, 0.3654, 0.0703], ["O", "4a", 0, 0, 0], ["O", "4c", 0, 0.4332, 0.25], ["O", "8f", 0, 0.2603, 0.601]], "relaxed_in": "r²SCAN", "starting_structure": "a calculated one from the Materials Project"}, "ground_state": {"method": "r²SCAN", "program": "dft", "energy_above_hull_meV_per_atom": 45, "magnetic_order": "none"}, "notes_on_the_results": {"notes": ["HSE06 puts the valence top at zone-boundary point k = (0, 1, 0.5), so the holes' masses may differ from these.", "The remaining notes are on the crystal's structure and ground state.", "The crystal lies 45 meV per atom above another structure of this formula, one from the Materials Project in space group Pnma."]}, "run_times": {"this_property": ["r²SCAN single point with band energies (14 atoms, 48 k-points, bands at 54 k-points): 28 s on 4 vCPUs (AMD EPYC).", "r²SCAN single point with band energies, 5 runs (14 atoms, 48 k-points): from 9 s (bands at 190 k-points) to 23 s (bands at 255 k-points) on 16 vCPUs (AMD EPYC), summing to 82 s.", "BoltzTraP2, band interpolation and Boltzmann transport (14 atoms, 8 bands, 718 irreducible k-points): 19 s on 4 vCPUs (Intel Xeon).", "Together these used 25 vCPU-minutes."]}}